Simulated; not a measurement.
{"title": "Electromigration barriers: the Al vacancy on ZrAl(001)", "crystal": {"formula": "ZrAl", "structure": "CrB type", "space group": "Cmcm (63)", "r²SCAN conventional cell's edges in Å, and its angles": [3.369, 10.904, 4.275, 90.0, 90.0, 90.0]}, "face": "An ideal cut, bare and relaxed, with no search for a reconstruction or segregation. It has Al and Zr outermost.", "method": "Plane-wave PAW DFT, in a periodic slab of 60 atoms, 8.6 Å thick, with its lowest layers held, about 15 Å of vacuum and a dipole correction, at the perfect crystal's lattice at 0 K, with no spin–orbit coupling or zero-point energy. The learned potential PET-MAD proposed the starting structures, and gives none of the values. Structures and vibrations are r²SCAN's, without spin, with 0.25 eV of Gaussian smearing and k-points about 0.21 Å⁻¹ apart. Energies are single points on an interpolated mesh that is twice as fine, extrapolated from 0.15 eV of smearing to none, each with a search for lower electronic and magnetic states at 0.31 Å⁻¹. PBEsol and RPBE take those structures, scaled to their own volumes of the crystal. The smooth cutoff's middle is 360 eV in r²SCAN and 360 eV in the others.", "lab_check": "This method missed its lab check. The main method differed from 11 measured barriers of a metal's own adatom, on faces of Al, Cu, Ir, Rh and W, by 22% on average (9 too high), and gave no value for 1 more. Our limit for passing is 20%. Vacancies, formation energies and compounds' faces are unchecked.", "our_tests": "In r²SCAN, on pure metals, larger slabs moved 47 defects' easiest barriers on average by 5% of their mean size (0.29 eV at most, and 8 by over 10%), their formation energies by 10% (0.22 eV, and 22), and 39 activation energies by 4% (0.28 eV, and 7). Denser k-points moved barriers and activation energies by under 1% on average, and δD's prefactor by up to twofold. Compounds' faces weren't tested so. A search can miss a lower form or route. ", "about": "As this defect travels it carries 1 Al atom the other way. A migration barrier is the highest saddle of the lowest route found on which the defect advances without end, over the lowest form that has the same atoms, which needn't lie on that route. How much it carries depends on its number too, so the activation energy adds its formation energy, with atoms taken from or given to the bulk. That is an effective energy at 300 °C, with the chemical potentials that the bulk's single defects set at the exact composition. δD is its number per area in equilibrium, with its vibrations' entropy, times its diffusion coefficient and an atom's volume, on a terrace with no steps or thermal expansion. Neither δD nor the activation energy is given where it forms for under 0.15 eV in this slab, since a face with so cheap a defect wouldn't stay as it was cut. Rates are from classical harmonic transition-state theory, with the forms in equilibrium with each other, and are poor for barriers under about 0.15 eV. All methods use r²SCAN's vibrations of all the free atoms, in which any mode under 0.8 THz counts as that, but for a saddle's unstable one. Diffusion is that of a walk on the listed hops. A hop with no prefactor of its own takes that of r²SCAN's limiting one, and a form with no vibrations of its own takes the entropy of r²SCAN's lowest. The walk's count of parallel paths can be threefold off. The temperatures stand for a working chip, an accelerated test and the hottest step in making its wiring, at zero pressure. The current's force isn't calculated here. Lengths are in Å, volumes in Å³, charges in e and moments in μB. Bader charges are rough, and are left out where the program found their basins unstable.", "search": {"about": "The potential tried hops of near atoms of either element into an empty site, and of two in a chain where one alone fell back. The defect had to stay within about 5 Å across, with at most three further misplaced atoms or empty sites, and no deeper than 1.6 Å. That width left out its displaced neighbours. A second search, from another seed, went on from the first. It sought no saddle over 7 eV. r²SCAN screened the likely hops by single points, and refined the lowest routes by climbing-image elastic bands.", "on the potential": {"forms": 13, "elastic bands": 47}, "in r²SCAN": {"single points": 8, "relaxations": 1, "elastic bands": 1}}, "supercell": [[0.0, 10.9038, 0.0], [-10.1082, 0.0, 0.0], [0.0, 0.0, 24.0]], "top layers of the clean face, in r²SCAN": {"Al": {}, "Zr": {}}, "forms, with energies over each method's lowest": [{"form": 1, "energy, eV": {"r²SCAN": 0.0, "PBEsol": 0.0, "RPBE": 0.0}, "in r²SCAN": {"parts": [{"part": "Al vacancy", "site's depth under the top": 0.0, "neighbours": {"Al": "1 at 2.55, 2 at 3.55", "Zr": "1 at 2.93, 2 at 2.97, 2 at 3.02"}, "neighbours in the perfect cell": {"Al": "1 at 2.66, 2 at 3.37", "Zr": "4 at 2.96, 1 at 3.05"}}], "structure": {"elements, in order": "Al12Zr12Al17Zr18", "positions": [[-6.7388, 6.227, 6.5], [-5.0541, 10.1287, 8.6377], [-5.0541, 0.7751, 6.5], [-3.3694, 4.6768, 8.6377], [-3.3694, 6.227, 6.5], [-1.6847, 10.1287, 8.6377], [-1.6847, 0.7751, 6.5], [0.0, 4.6768, 8.6377], [0.0, 6.227, 6.5], [-8.4235, 10.1287, 8.6377], [-8.4235, 0.7751, 6.5], [-6.7388, 4.6768, 8.6377], [-6.7388, 9.1674, 6.5], [-5.0541, 7.1883, 8.6377], [-5.0541, 3.7155, 6.5], [-3.3694, 1.7364, 8.6377], [-3.3694, 9.1674, 6.5], [-1.6847, 7.1883, 8.6377], [-1.6847, 3.7155, 6.5], [0.0, 1.7364, 8.6377], [0.0, 9.1674, 6.5], [-8.4235, 7.1883, 8.6377], [-8.4235, 3.7155, 6.5], [-6.7388, 1.7364, 8.6377], [-6.7387, 6.2056, 10.7923], [-5.1107, 10.0996, 12.8682], [-5.0688, 0.7628, 10.7771], [-3.3384, 4.6737, 12.8483], [-5.1549, 0.5816, 15.1344], [-3.3993, 6.2116, 10.7568], [-1.6848, 10.1317, 12.8647], [-3.187, 6.0988, 15.1184], [-1.6848, 0.7734, 10.7795], [-0.0313, 4.6738, 12.8483], [-1.685, 0.5788, 15.1369], [0.0298, 6.2116, 10.7568], [-8.3669, 10.0996, 12.8682], [-0.1822, 6.0989, 15.1183], [-8.4086, 0.7629, 10.7771], [-6.7385, 4.7292, 12.96], [-8.3227, 0.5816, 15.1344], [-6.7387, 9.1082, 10.7344], [-5.0241, 7.1462, 12.9711], [-6.7387, 8.9829, 14.8918], [-5.0743, 3.6847, 10.7764], [-3.3944, 1.687, 12.9806], [-4.9687, 3.6392, 14.8458], [-3.3757, 9.135, 10.7629], [-1.6848, 7.2113, 12.8509], [-3.3815, 9.0857, 14.8552], [-1.6847, 3.6794, 10.7449], [0.025, 1.6869, 12.9806], [-1.6846, 3.5999, 14.8417], [0.0064, 9.1351, 10.763], [-8.4533, 7.1462, 12.971], [0.0119, 9.0856, 14.855], [-8.4032, 3.6848, 10.7766], [-6.7386, 1.7658, 12.9643], [-8.5086, 3.6392, 14.8453]]}}}], "hops, with energies likewise": [{"hop": 1, "from form": 1, "to form": 1, "moves": ["Al goes 3.73 Å, from Al's site to Al's site"], "saddle, eV": {"r²SCAN": 0.97, "PBEsol": 0.87, "RPBE": 0.86}, "r²SCAN Vineyard prefactor from form 1, THz": 20.0}], "directions": {"along [100]": {"the hops in one period of r²SCAN's route, each in some orientation and sense": [1], "limiting hop": {"r²SCAN": 1, "PBEsol": 1, "RPBE": 1}, "migration barrier, eV": {"r²SCAN": 0.97, "PBEsol": 0.87, "RPBE": 0.86, "spread": "0.11 eV, or 13% of their mean size"}, "activation energy, with its formation, eV": {"r²SCAN": 1.6, "PBEsol": 1.53, "RPBE": 1.44, "spread": "0.16 eV, or 11% of their mean size"}, "rates": {"r²SCAN unstable mode, i THz": 2.7, "r²SCAN Vineyard prefactor from form 1, in the fixed cell, THz": 20.0, "log10 of the passages over one such saddle each way, per second, over the number of defects in the lowest form": {"100 °C": {"r²SCAN": 0.2, "PBEsol": 1.5, "RPBE": 1.8, "spread": 1.6}, "300 °C": {"r²SCAN": 4.8, "PBEsol": 5.6, "RPBE": 5.8, "spread": 1.0}, "400 °C": {"r²SCAN": 6.0, "PBEsol": 6.8, "RPBE": 6.9, "spread": 0.9}}}, "log10 of the defect's own diffusion coefficient at 300 °C, in cm²/s": {"r²SCAN": -10.2, "PBEsol": -9.3, "RPBE": -9.2}, "log10 of δD, in cm³/s": {"100 °C": {"r²SCAN": -31.9, "PBEsol": -30.9, "RPBE": -29.7, "spread": 2.2}, "300 °C": {"r²SCAN": -24.4, "PBEsol": -23.7, "RPBE": -23.0, "spread": 1.4}, "400 °C": {"r²SCAN": -22.3, "PBEsol": -21.7, "RPBE": -21.1, "spread": 1.2}}, "limiting saddle, in r²SCAN": {"moving atoms": [{"element": "Al", "off the straight line": 0.07, "neighbours": {"Zr": "2 at 2.80, 2 at 3.25", "Al": "2 at 2.97"}}], "structure": {"elements, in order": "Al12Zr12Al17Zr18", "positions": [[-6.7388, 6.227, 6.5], [-5.0541, 10.1287, 8.6377], [-5.0541, 0.7751, 6.5], [-3.3694, 4.6768, 8.6377], [-3.3694, 6.227, 6.5], [-1.6847, 10.1287, 8.6377], [-1.6847, 0.7751, 6.5], [0.0, 4.6768, 8.6377], [0.0, 6.227, 6.5], [-8.4235, 10.1287, 8.6377], [-8.4235, 0.7751, 6.5], [-6.7388, 4.6768, 8.6377], [-6.7388, 9.1674, 6.5], [-5.0541, 7.1883, 8.6377], [-5.0541, 3.7155, 6.5], [-3.3694, 1.7364, 8.6377], [-3.3694, 9.1674, 6.5], [-1.6847, 7.1883, 8.6377], [-1.6847, 3.7155, 6.5], [0.0, 1.7364, 8.6377], [0.0, 9.1674, 6.5], [-8.4235, 7.1883, 8.6377], [-8.4235, 3.7155, 6.5], [-6.7388, 1.7364, 8.6377], [-6.7731, 6.1787, 10.7537], [-5.0542, 10.1441, 12.8291], [-5.0543, 0.7757, 10.7508], [-3.5204, 4.7533, 13.0183], [-5.0544, 0.3932, 15.1395], [-3.335, 6.1787, 10.7536], [-1.7408, 10.1039, 12.8857], [-5.0541, 6.0773, 15.1901], [-1.661, 0.775, 10.7935], [0.0001, 4.682, 12.8931], [-1.9556, 0.5507, 15.1585], [0.0001, 6.2052, 10.7707], [-8.3671, 10.1037, 12.8856], [-0.0002, 6.1781, 15.1247], [-8.4472, 0.7751, 10.7935], [-6.5877, 4.7534, 13.0184], [-8.1522, 0.5503, 15.1588], [-6.7498, 9.1234, 10.7233], [-5.054, 7.3094, 12.6679], [-6.6734, 8.8659, 14.8118], [-5.0541, 3.6917, 10.7611], [-3.3827, 1.7459, 12.9266], [-5.0541, 3.2906, 14.9635], [-3.3583, 9.1236, 10.7235], [-1.6794, 7.165, 12.9118], [-3.4347, 8.8659, 14.8117], [-1.7177, 3.6958, 10.8137], [0.0001, 1.6732, 13.0892], [-1.6806, 3.6464, 14.8546], [0.0001, 9.1341, 10.7768], [-8.4288, 7.165, 12.912], [0.0, 9.1069, 14.8693], [-8.3903, 3.6957, 10.8136], [-6.7257, 1.7461, 12.9266], [-8.4274, 3.646, 14.8548]]}}}, "across [100]": "The search found no route that advances without end."}, "for reference, copper's vacancy on (111), calculated alike": {"migration barrier, eV": {"r²SCAN": 0.74, "PBEsol": 0.75}, "activation energy, with its formation, eV": {"r²SCAN": 1.61, "PBEsol": 1.68, "RPBE": 1.35}}, "doubts": ["Some of these results are doubtful; see the notes after them."], "notes_on_the_results": {"doubts": ["Some of its structures, but not all, have moments on the slab's held underside, and their magnetism lowers them by up to 0.02 eV in r²SCAN. So that much of its energies' differences may not be the defect's own.", "In r²SCAN the Al adatom on (001) forms for under 0.15 eV, so in equilibrium this face wouldn't stay as it was cut.", "In r²SCAN the Zr adatom on (001) forms for under 0.15 eV, so in equilibrium this face wouldn't stay as it was cut."]}, "run_times": ["r²SCAN relaxation of the crystal, and its stresses in each functional, in the DFT code (4 atoms): 116 s on 16 vCPUs (AMD EPYC).", "r²SCAN relaxation of the clean face in the DFT code (10 atoms): 9 s on 16 vCPUs (AMD EPYC).", "r²SCAN relaxation, 2 runs (59 to 60 atoms): 13 to 14 s each on one H100.", "r²SCAN single point, with a search for lower electronic states, in the DFT code, 3 runs (59 to 60 atoms): 31 to 57 s each on one H100.", "PBEsol single point, with a search for lower electronic states, in the DFT code, 3 runs (59 to 60 atoms): 16 to 23 s each on one H100.", "RPBE single point, with a search for lower electronic states, in the DFT code, 3 runs (59 to 60 atoms): 15 to 25 s each on one H100.", "r²SCAN vibrations in the DFT code (60 atoms): 25 s on one H100.", "search for forms and paths on a learned potential, 2 runs (59 atoms): 286 to 422 s each on 16 vCPUs (AMD EPYC).", "r²SCAN single points on proposed structures in the DFT code, 2 runs (59 atoms): 16 to 23 s each on one H100.", "r²SCAN climbing-image elastic band in the DFT code (59 atoms): 27 s on one H100.", "r²SCAN vibrations, for some of the atoms, in the DFT code, 4 runs (59 atoms): 44 to 59 s each on one H100."]}